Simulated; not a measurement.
{"formula": "Co6Ni5Rh", "space_group": "Cmmm", "property": "magnetic moments under pressure", "method": {"name": "r²SCAN, from cells of slightly less and more volume with the shape and atoms relaxed, at 0 K", "program": "dft", "known_error": "In our tests of r²SCAN on three strongly magnetic metals, the net moment's fall with pressure was within 12% of the measured one in two of them, but three times too small in YFe₂, and in 29 crystals whose d ln m/d ln V was 1 or more, another meta-GGA found no magnetic order in half, and typically differed by a factor of two in the rest."}, "notes": ["The remaining notes are on the crystal's structure and ground state.", "r²SCAN puts the magnetic metals Cr, Fe and Co too low in energy beside many of their compounds, so one that has been made can seem unstable, most of all where that element is among its competing phases.", "r²SCAN can give a metal moments that are too large, or that the real one lacks, and can choose the wrong order."], "caution": "The crystal's structure or ground state is in some doubt; see the notes after the results.", "values": {"log_moment_slope_with_log_volume": 0.47, "hydrostatic_bulk_modulus_GPa": 214}, "structure": {"cell": {"a": 3.545, "b": 10.292, "c": 7.229}, "sites": [["Co", "4k", 0, 0, 0.2449], ["Co", "8n", 0, 0.3313, 0.2466], ["Ni", "2b", 0.5, 0, 0], ["Ni", "4i", 0, 0.1667, 0], ["Ni", "4j", 0, 0.1717, 0.5], ["Rh", "2c", 0.5, 0, 0.5]], "relaxed_in": "r²SCAN", "starting_structure": "a calculated one from the Alexandria database"}, "ground_state": {"method": "r²SCAN", "program": "dft", "energy_above_hull_meV_per_atom": 22, "magnetic_order": "ferromagnetic"}, "notes_on_the_results": {"notes": ["With 2% less and more volume (steps of 0.02 in ln V), and the shape and atoms relaxed, in the same magnetic order, the pressure changes by +4.54 and −4.01 GPa, which is a bulk modulus of 214 GPa. Each 1% of volume changes a by 0.71%, b by −0.09% and c by 0.38%.", "The integral of the spin density's size, which is 1.55 μB per atom, changes by −0.91% when squeezed and by +0.95% when stretched, so d ln m/d ln V is 0.47. The net moment changes by −0.127 and +0.140 μB per formula unit.", "The remaining notes are on the crystal's structure and ground state.", "The ground state leaves out spin–orbit coupling, which is strong on Rh, and can change or remove the moments, and with them the order and any gap."]}, "run_times": {"this_property": ["r²SCAN relaxation in a fixed cell, 8 runs (12 atoms, 750 k-points, spin-polarised): from 25 s to 1.7 min (both of those: 3 steps) on 16 vCPUs, summing to 7.8 min."]}}